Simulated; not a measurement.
{"title": "GeH₃(g) + H* → GeH₄(g), at a surface Sn atom next to Ge on H-covered Ge(001)-2×1", "sort": "abstraction by a radical", "process": "epitaxy on Ge from the vapour, or its doping, pretreatment or contamination", "equation": "GeH₃(g) + H* → GeH₄(g)", "surface": "H-covered Ge(001)-2×1: rows of dimers, eight to a cell. Each dangling bond bears H. The site is the two atoms of one dimer (Sn and Ge), which each bear H. The step takes place at the first of those two atoms. In the equation, * marks a group on the surface.", "molecules": ["the germyl radical"], "series": [{"series": "abstraction by a radical, as the reaction changes (crystal: Ge; face: (001)-2×1; cover of the other sites: H; at a surface Sn atom next to Ge)", "what_changes": "the reaction", "here": "GeH₃(g) + H* → GeH₄(g)"}, {"series": "abstraction by a radical, as the site's atoms change (reaction: GeH₃(g) + H* → GeH₄(g); crystal: Ge; face: (001)-2×1; cover of the other sites: H)", "what_changes": "the site's atoms", "here": "at a surface Sn atom next to Ge"}], "method": {"slab": "The slab has 7 atomic layers, and was built at the bulk's r²SCAN+rVV10 lattice constants. Its lowest two layers are held, as is the underside's ending of H. The top's reconstruction and cover were chosen, and weren't tested against others. For this record DFT relaxed all but the 64 held atoms of the slab's 160 (SnGe₁₁₁H₄₈), in a periodic cell of 16.00 by 16.00 Å at 90° (2.56 nm²) that is 27.5 Å high.", "dft": "Plane-wave PAW DFT in our DFT code, with a cutoff of 510 eV (around which the plane waves fade out), the single k-point (0.25, 0.25), Gaussian smearing of 0.02 eV and a dipole correction. Each gas is one molecule in a box, at the same cutoff. Structures were converged on r²SCAN+rVV10's own forces, to 0.03 eV/Å unless a doubt says otherwise, by our optimiser, in which a learned potential only chooses the next point. Each energy is then a single point with a search for lower electronic states, magnetic ones included. The values in HSE06-D3(BJ), rev-vdW-DF2 and RPBE are such single points on r²SCAN+rVV10's structures, and not those methods' own minima or saddles. RPBE has no dispersion term, so can put a state that dispersion binds, as it does a large adsorbed molecule, far too high.", "search": "Paths were searched with the potential PET-MAD (PET-MAD-S 1.6, learned from r²SCAN without spin), with D3(BJ) added. From 1 choice of reacting atoms it relaxed 240 poses with the bonds half made, tried to climb from 39 of them to saddles, and drove the bonds from 30 other starts, and found 30 paths, repeats included. One of the lowest paths was then tried in DFT. A lower path, or another reaction altogether, may exist. Any barrier between the gas and the path's start wasn't searched for in DFT.", "clusters": "A value “on a cluster” is the slab's in HSE06-D3(BJ), plus the named method's less HSE06-D3(BJ)'s on H13Ge4Sn, which is cut from each structure around the reacting atoms, with H on its 8 cut bonds. A gas is its own cluster. Those runs are our DFT code's, all-electron and scalar-relativistic, with the functionals in x2c-TZVPPall with added diffuse functions, and with no counterpoise correction. CCSD(T) is on restricted Hartree–Fock orbitals, with a frozen core and frozen natural orbitals, in x2c-TZVPPall, and MP2 adds the step to x2c-QZVPPall with diffuse functions, without extrapolating. Whatever the cluster leaves out, such as most of a molecule's binding by dispersion, stays the hybrid's. As a test of the cut, the change from r²SCAN+rVV10 to HSE06-D3(BJ) in the reaction energy differs by 0.01 eV between cluster and slab, or 1% of that value.", "zero_point_terms": "They are harmonic, from the vibrations of 10 atoms at and around the reacting bonds, with all the others held. Each is for r²SCAN+rVV10's own states, and needn't suit a method whose value is between others.", "warnings": "The optimiser's points go through the program's interface for dynamics, which can warn of a trajectory's energy whenever the search jumps to an unrelated structure. A real change of electronic state at a given structure shows against its single point, and is then listed as a doubt."}, "known_errors": ["This sort of step missed our check against measurements. Against 3 measured activation energies for an H atom to take hydrogen from silicon or diamond, with zero-point terms added and the lowest of our mechanisms for each, r²SCAN+rVV10 was off by 0.15 eV on average (131% of their mean size), and too low in each. Most of that error is diamond's, as silicon has almost no barrier.", "In 94 random steps of this kind, a second search with two to four times the tries found a path more than 0.1 eV lower, or one with no barrier, in 6, where barriers averaged 1.0 eV. Six slower ones hadn't ended, and neither search can find a mechanism that wasn't among its routes.", "On our structures, mostly of non-metals, VASP's single points repeated 133 of r²SCAN+rVV10's barriers to 0.008 eV on average (1% of their mean size), and 159 reaction energies to 0.012 eV (1%). A finer k-mesh moved such values by under 0.01 eV on average (under 1%), and by 0.17 eV at most.", "Energies are electronic ones, extrapolated to no smearing, with no zero-point, thermal or entropy terms and no spin–orbit coupling. They hold for this slab and coverage, and the slab's size wasn't varied for this case."], "reacting_bonds": {"site_and_mechanism": "the radical bonds to the H atom", "bonds_to_form": ["Ge161–H159"], "bonds_to_break": ["Sn11–H159"]}, "outcome": "No barrier was found along this path. DFT followed it downhill to the reacted state. It starts 0.07 eV below the reactants apart, with the gas's nearest atom 3.2 Å from one of the surface's. The path's largest rise is from the path's end to the products apart.", "values": [{"quantity": "barrier from the path's start to its end", "definition": "No saddle was found, in r²SCAN+rVV10. The other methods didn't test that.", "eV": {"r²SCAN+rVV10": 0.0}}, {"quantity": "largest rise", "definition": "Each method's own largest rise from one state to a later one, between the reactants and the products, among the states that it calculated. In r²SCAN+rVV10 it's from the path's end to the products apart.", "eV": {"r²SCAN+rVV10": 0.16, "CCSD(T) on a cluster": 0.2, "HSE06-D3(BJ)": 0.24, "rev-vdW-DF2": 0.14, "RPBE": 0.0, "ωB97M-V on a cluster": 0.2}, "agreement": "The slab's 3 methods with dispersion span 0.10 eV, or 62% of r²SCAN+rVV10's value.", "zero_point_term_to_add_eV": {"r²SCAN+rVV10": -0.02}}, {"quantity": "reaction energy", "definition": "The energy of the products apart less that of the reactants apart. It's negative where the step releases energy. The surface after was relaxed from this path's end, and may not be in its lowest form.", "eV": {"r²SCAN+rVV10": -0.92, "CCSD(T) on a cluster": -0.91, "HSE06-D3(BJ)": -0.91, "rev-vdW-DF2": -1.01, "RPBE": -0.99, "ωB97M-V on a cluster": -0.88}, "agreement": "The slab's 3 methods with dispersion agree on the sign, and span 0.10 eV, or 11% of r²SCAN+rVV10's value. RPBE, without dispersion, has the same sign as r²SCAN+rVV10.", "zero_point_term_to_add_eV": {"r²SCAN+rVV10": 0.09}}, {"quantity": "reaction energy before anything leaves", "definition": "The energy of the path's end less that of the reactants apart.", "eV": {"r²SCAN+rVV10": -1.07, "CCSD(T) on a cluster": -1.11, "HSE06-D3(BJ)": -1.14, "rev-vdW-DF2": -1.15, "RPBE": -0.88, "ωB97M-V on a cluster": -1.08}, "agreement": "The slab's 3 methods with dispersion agree on the sign, and span 0.08 eV, or 7% of r²SCAN+rVV10's value. RPBE, without dispersion, has the same sign as r²SCAN+rVV10.", "zero_point_term_to_add_eV": {"r²SCAN+rVV10": 0.11}}, {"quantity": "desorption energy of what leaves", "definition": "The energy of the products apart less that of the path's end. It includes the surface's relaxation afterwards, and no barrier to it was searched for.", "eV": {"r²SCAN+rVV10": 0.16, "CCSD(T) on a cluster": 0.2, "HSE06-D3(BJ)": 0.24, "rev-vdW-DF2": 0.14, "RPBE": -0.11, "ωB97M-V on a cluster": 0.2}, "agreement": "The slab's 3 methods with dispersion agree on the sign, and span 0.10 eV, or 62% of r²SCAN+rVV10's value. RPBE, without dispersion, has the opposite sign to r²SCAN+rVV10.", "zero_point_term_to_add_eV": {"r²SCAN+rVV10": -0.02}}], "states": {"about": "All of these are r²SCAN+rVV10's, unless a key names another method. An atom's number is its place in the cell, and a bonded neighbour is any atom within about 1.3 times the sum of the covalent radii, which at a saddle can be a mere contact. Energies count from the surface before the step, with any arriving gas far away. Stiff vibrations are the harmonic ones above 1300 cm⁻¹, of the atoms around the reacting bonds alone. Bader's charges are left out where their basins were doubtful, and on a slab with covalent bonds between like atoms, where their signs can mislead. Löwdin's are on another scale, and are too positive by the electrons that their orbitals miss, as their mean shows. Atoms' moments are Hirshfeld's. A slab's gap and edges are those of the whole thin slab at its k-points, surface states and underside included, so they aren't the material's own. Those points omit Γ, so they can overstate even the slab's gap, and serve only to compare states. Where a molecule has no bound empty level, its LUMO is a state of its box. The dipole is the whole cell's, and is positive where its positive end is on top.", "in_order": [{"state": "the surface before the step", "is": "a minimum", "lengths_Å": {"Sn11–H159": 1.72}, "stiff_vibrations_per_cm": [1851, 2051], "bonded_neighbours_Å": {"Sn11": "H159 1.72, Ge23 2.61, Ge27 2.61, Ge12 2.67", "H159": "Sn11 1.72"}, "loewdin_charges_e": {"Sn11": 0.34, "H159": -0.07, "mean of all atoms": 0.03}, "gap_eV": {"r²SCAN+rVV10": 1.78, "HSE06-D3(BJ)": 2.17}, "band_edges_from_the_vacuum_eV": {"r²SCAN+rVV10": {"highest_filled": -5.12, "lowest_empty": -3.34}, "HSE06-D3(BJ)": {"highest_filled": -5.29, "lowest_empty": -3.12}}, "dipole_e_Å": 0.19}, {"state": "the arriving gas", "is": "a molecule of GeH₃", "stiff_vibrations_per_cm": [2100, 2148, 2149], "bonded_neighbours_Å": {"Ge161": "H164 1.52, H162 1.53, H163 1.53"}, "loewdin_charges_e": {"Ge161": 0.27, "mean of all atoms": 0.04}, "moments_muB": {"molecule": 1.0, "Ge161": 0.84}, "homo_lumo_gap_eV": {"r²SCAN+rVV10": 2.31, "HSE06-D3(BJ)": 2.74}}, {"state": "the path's start", "is": "no minimum, but the point from which DFT's free relaxation began, as the potential's search placed it", "energy_eV": -0.07, "lengths_Å": {"Ge161–H159": 3.27, "Sn11–H159": 1.72}}, {"state": "the path's end", "is": "a minimum", "energy_eV": -1.07, "lengths_Å": {"Ge161–H159": 1.53, "Sn11–H159": 3.13}, "stiff_vibrations_per_cm": [2047, 2131, 2159, 2169, 2172], "bonded_neighbours_Å": {"Sn11": "Ge23 2.64, Ge27 2.64, Ge12 2.70", "H159": "Ge161 1.53", "Ge161": "H164 1.52, H163 1.52, H162 1.52, H159 1.53"}, "loewdin_charges_e": {"Sn11": 0.21, "H159": -0.07, "Ge161": 0.38, "mean of all atoms": 0.03}, "moments_muB": {"cell": 1.0, "Sn11": 0.52}, "gap_eV": {"r²SCAN+rVV10": 0.75, "HSE06-D3(BJ)": 1.05}, "dipole_e_Å": 0.23}, {"state": "the surface after the step", "is": "a minimum", "stiff_vibrations_per_cm": [2049], "bonded_neighbours_Å": {"Sn11": "Ge23 2.64, Ge27 2.64, Ge12 2.70"}, "loewdin_charges_e": {"Sn11": 0.21, "mean of all atoms": 0.03}, "moments_muB": {"cell": 1.0, "Sn11": 0.53}, "gap_eV": {"r²SCAN+rVV10": 0.77, "HSE06-D3(BJ)": 1.07}, "band_edges_from_the_vacuum_eV": {"r²SCAN+rVV10": {"highest_filled": -5.0, "lowest_empty": -4.23}, "HSE06-D3(BJ)": {"highest_filled": -5.15, "lowest_empty": -4.08}}, "dipole_e_Å": 0.2}, {"state": "the leaving gas", "is": "a molecule of GeH₄", "lengths_Å": {"Ge161–H159": 1.52}, "stiff_vibrations_per_cm": [2165, 2174, 2176, 2176], "bonded_neighbours_Å": {"H159": "Ge161 1.52", "Ge161": "H164 1.52, H162 1.52, H159 1.52, H163 1.52"}, "loewdin_charges_e": {"H159": -0.04, "Ge161": 0.39, "mean of all atoms": 0.04}, "homo_lumo_gap_eV": {"r²SCAN+rVV10": 8.5, "HSE06-D3(BJ)": 8.67}}]}, "structures": {"about": "Positions in Å of the reacting groups and the atoms that hold them, with the vacuum along +z. The slab is periodic in its plane, so two bonded atoms may be printed a cell apart. The minima and saddles are r²SCAN+rVV10's.", "the path's start": "Sn11 8.73 8.00 15.55; Ge12 11.39 8.00 15.39; Ge23 8.09 5.93 14.08; Ge27 8.09 10.07 14.08; H159 8.13 7.99 17.16; Ge161 8.12 8.15 20.43; H162 7.62 7.79 21.82; H163 7.43 9.40 19.91; H164 9.64 8.33 20.43", "the path's end": "Sn11 8.71 7.99 15.62; Ge12 11.40 7.99 15.40; Ge23 8.08 5.94 14.08; Ge27 8.09 10.05 14.09; H159 9.98 9.90 17.75; Ge161 10.46 10.44 19.10; H162 9.87 9.59 20.21; H163 10.00 11.88 19.25; H164 11.98 10.37 19.15"}, "run_times": ["relaxations with the learned potential PET-MAD and D3(BJ) (160 atoms): 27 s on 8 vCPUs (AMD EPYC).", "search for the step's paths with the learned potential PET-MAD and D3(BJ), 2 runs (164 atoms): 1,521 to 3,767 s each on 16 vCPUs (AMD EPYC).", "r²SCAN+rVV10 relaxation in our DFT code, with the learned potential PET-MAD choosing the steps, 3 runs (159 to 160 atoms): 201 to 1,785 s each on 16 vCPUs (Intel Xeon, Intel Xeon 6975P-C).", "r²SCAN+rVV10 single point in our DFT code, with a search for lower electronic states, 5 runs (159 to 164 atoms): 228 to 758 s each on 16 vCPUs (AMD EPYC, Intel Xeon, Intel Xeon 6975P-C).", "r²SCAN+rVV10 relaxation of a molecule in our DFT code, with the learned potential PET-MAD choosing the steps, 3 runs (4 to 5 atoms): 21 to 42 s each on 8 vCPUs (AMD EPYC, Intel Xeon).", "r²SCAN+rVV10 single point of a molecule in our DFT code, with a search for lower electronic states, 3 runs (4 to 5 atoms): 21 to 40 s each on 8 vCPUs (AMD EPYC, Intel Xeon).", "r²SCAN+rVV10 search for saddles and their ends in our DFT code, with the learned potential PET-MAD choosing the steps, 2 runs (164 atoms): 1,938 to 24,317 s each on 16 vCPUs (AMD EPYC, Intel Xeon).", "search for the lowest product with the learned potential PET-MAD and D3(BJ) (164 atoms): 153 s on 16 vCPUs (AMD EPYC).", "rev-vdW-DF2 single point of a molecule in our DFT code, with a search for lower electronic states, 3 runs (4 to 5 atoms): 14 to 28 s each on 8 vCPUs (AMD EPYC, AMD EPYC 9755, Intel Xeon).", "RPBE single point of a molecule in our DFT code, with a search for lower electronic states, 3 runs (4 to 5 atoms): 8 to 18 s each on 8 vCPUs (AMD EPYC, Intel Xeon).", "HSE06-D3(BJ) single point of a molecule in our DFT code, with a search for lower electronic states, 3 runs (4 to 5 atoms): 12 to 21 s each on 8 vCPUs (AMD EPYC, Intel Xeon).", "rev-vdW-DF2 single point in our DFT code, with a search for lower electronic states, 2 runs (159 to 160 atoms): 245 to 333 s each on 16 vCPUs (AMD EPYC, Intel Xeon).", "RPBE single point in our DFT code, with a search for lower electronic states, 2 runs (159 to 160 atoms): 249 to 311 s each on 16 vCPUs (Intel Xeon).", "a run of our DFT code that needed more memory (160 atoms): 667 s on 16 vCPUs (Intel Xeon).", "HSE06-D3(BJ) single point in our DFT code, with a search for lower electronic states, 2 runs (159 to 160 atoms): 2,155 to 2,398 s each on 32 vCPUs (Intel Xeon).", "r²SCAN+rVV10 force constants by finite differences in our DFT code, 4 runs (159 to 164 atoms): 1,401 to 3,483 s each on 16 vCPUs (AMD EPYC, Intel Xeon).", "r²SCAN+rVV10 force constants by finite differences in our DFT code, 3 runs (4 to 5 atoms): 60 to 120 s each on 8 vCPUs (AMD EPYC, Intel Xeon).", "rev-vdW-DF2 single points on 2 structures in our DFT code, with a search for lower electronic states (164 atoms): 811 s on 16 vCPUs (AMD EPYC).", "RPBE single points on 2 structures in our DFT code, with a search for lower electronic states (164 atoms): 699 s on 16 vCPUs (Intel Xeon 6975P-C).", "HSE06-D3(BJ) single points on 2 structures in our DFT code, with a search for lower electronic states (164 atoms): 84 s on one H100.", "single points of a molecule or a capped cluster in HSE06-D3(BJ), ωB97M-V, r²SCAN+rVV10, in a triple-zeta basis, in our DFT code, 5 runs (4 to 18 atoms): 3 to 43 s each on 8 vCPUs (AMD EPYC).", "CCSD(T) of a molecule or a capped cluster in a triple-zeta basis, with MP2 in a quadruple-zeta one, in our DFT code, 3 runs (13 to 18 atoms): 44 to 595 s each on 16 vCPUs (Intel Xeon).", "CCSD(T) of a molecule or a capped cluster in a triple-zeta basis, with MP2 in a quadruple-zeta one, in our DFT code, 2 runs (4 to 5 atoms): 5 s each on 8 vCPUs (AMD EPYC)."]}